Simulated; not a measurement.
{"formula": "BiBO3", "space_group": "P2_1/c", "property": "orbital make-up of the electronic states", "method": {"name": "r²SCAN, with Löwdin's projections of the states", "program": "our DFT code", "known_error": "In our tests on 61 crystals, our DFT code and VASP agreed within 0.05 eV on a centre and 1 point on a share nine times in ten, but another choice of orbitals often changes a share by 10 to 60% of itself, and typically moves a centre by 0.1 eV, or by 0.3 for an early metal's d and 0.7 for a metal's p."}, "notes": ["Our DFT code projects the states on free atoms' orbitals, made orthogonal by Löwdin's method, and our own script averages over energy, so counts and shares are approximate.", "A shell's centre is the mean energy of the middle 80% of its filled states, over all its element's atoms, and its marks are the means around their 10% and 90% points. Its count includes its share of the bonds, so a formally empty shell has one too.", "What a shell has below the lowest energy that is counted, as in the 2s bands of N, O and F, is left out, so its count can be short.", "Energies are from the valence-band top, and states are counted down to −12 eV, or −17 for Bi 6s. A shell may have gaps between its marks, so its centre is a mean and needn't be a level. Weight in a distant band can pull a mark far out, and the centre too.", "The shares of the highest filled and the lowest empty state are means over any states that are degenerate with them. Those within 0.3 eV can differ, since a flatter band nearby can outweigh that state.", "The rest of the states lies in shells that aren't named, such as most elements' outer s, or in no orbital, as between the atoms.", "These states are calculated without spin–orbit coupling, which would split Bi 6p.", "The remaining notes are on the crystal's structure and ground state.", "With spin–orbit coupling a gap in r²SCAN is usually too narrow, so it needn't be nearer the real one than the gap without."], "values": {"filled_shells": {"Bi 6s": {"electrons_per_atom": 1.8, "centre_eV": -8.4, "lower_mark_eV": -10.4, "upper_mark_eV": -1.3}, "Bi 6p": {"electrons_per_atom": 1.3, "centre_eV": -4.33, "lower_mark_eV": -6.5, "upper_mark_eV": -1.4}, "B 2p": {"electrons_per_atom": 1.0, "centre_eV": -4.93, "lower_mark_eV": -6.8, "upper_mark_eV": -3.0}, "O 2p": {"electrons_per_atom": 5.0, "centre_eV": -3.41, "lower_mark_eV": -6.8, "upper_mark_eV": -1.1}}, "shares_within_0.3_eV_of_the_valence_band_top_percent": {"O 2p": 71, "Bi 6s": 14, "Bi 6p": 11, "B 2p": 1, "the rest": 3}, "shares_within_0.3_eV_of_the_conduction_band_bottom_percent": {"Bi 6p": 63, "O 2p": 13, "B 2p": 5, "Bi 6s": 3, "the rest": 16}, "shares_of_the_highest_filled_state_percent": {"O 2p": 69, "Bi 6s": 16, "Bi 6p": 12, "B 2p": 1, "the rest": 3}, "shares_of_the_lowest_empty_state_percent": {"Bi 6p": 65, "O 2p": 13, "B 2p": 2, "Bi 6s": 1, "the rest": 19}}, "structure": {"cell": {"a": 6.616, "b": 5.052, "c": 8.32, "beta": 109.25}, "sites": [["Bi", "4e", 0.2414, 0.2395, 0.1237], ["B", "4e", 0.2895, 0.7472, 0.8878], ["O", "4e", 0.1651, 0.6229, 0.4663], ["O", "4e", 0.2614, 0.0223, 0.363], ["O", "4e", 0.4296, 0.615, 0.3282]], "relaxed_in": "r²SCAN", "starting_structure": "a measured one from the Crystallography Open Database"}, "ground_state": {"method": "r²SCAN", "program": "our DFT code", "energy_above_hull_meV_per_atom": 0, "magnetic_order": "none"}, "notes_on_the_results": {"notes": ["The remaining notes are on the crystal's structure and ground state.", "Without spin–orbit coupling, a wide gap in r²SCAN of an oxide of Bi is typically within about 10% of the measured edge of absorption."]}, "run_times": {"this_property": ["Our DFT code, r²SCAN single point with density of states (20 atoms, 80 k-points, 693-point k-mesh for the density of states): 23 s on 16 vCPUs (AMD EPYC)."]}}